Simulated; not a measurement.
{"formula": "SrCaCuSi3", "space_group": "Fmmm", "property": "surface energy and work function", "of": {"face": "(0 0 1)", "terminations": ["2 Ca, with CuSi at 1.14 Å beneath it as cut", "CuSi, with 2 Si at 1.16 Å beneath it as cut"]}, "method": {"name": "r²SCAN on a slab", "program": "dft", "known_error": "In our r²SCAN tests, work functions were 0.2 eV too low on average and up to 0.7 (37 faces of 16 crystals), and five elements' mean surface energies within 21% of measurement; compounds' are untested."}, "notes": ["The surface stress is rough: in our test on one face of a metal, it went from 0.8 to 1.9 N/m with the mesh and the thickness.", "The cut breaks 21.8 Ca–Si (3.23 to 3.24 Å), 10.9 Ca–Cu (3.25 Å) and 5.4 Cu–Si (2.28 Å) bonds per nm², for the two new faces together.", "The slab's two sides differ, so its energy and stress are their means, and any pair of numbers is in the order of the terminations.", "The slab is bare and stoichiometric. A learned potential (PET-OMat) chose its cut and starting positions, from which r²SCAN relaxed it, with its middle held. A reconstruction may have been missed, and no other thickness was tried."], "caution": "Some of these results are doubtful; see the notes after them.", "structure": {"cell": {"a": 8.13, "b": 9.037, "c": 14.002}, "sites": [["Sr", "8h", 0, 0.2467, 0], ["Ca", "8f", 0.25, 0.25, 0.25], ["Cu", "8i", 0, 0, 0.3329], ["Si", "8i", 0, 0, 0.17], ["Si", "16n", 0.2474, 0, 0.4147]], "relaxed_in": "r²SCAN", "starting_structure": "a calculated one from the Open Quantum Materials Database", "slab": {"atoms": 24, "thickness_A": 14.0, "surface_cell": {"a": 6.08, "b": 6.08, "gamma": 96.0}}}, "values": {"mean_surface_energy_J_per_m2": 1.43, "work_function_eV": [2.86, 5.13], "mean_tensile_surface_stress_averaged_over_directions_N_per_m": 0.2, "outer_atoms_move_out_from_slab_middle_A": [{"Ca": -0.18}, {"Cu": -0.35, "Si": 0.12}]}, "ground_state": {"method": "r²SCAN", "program": "dft", "energy_above_hull_meV_per_atom": 4, "magnetic_order": "none"}, "notes_on_the_results": {"notes": ["Those differ slightly, which adds to the error of any difference between the runs, and can by itself fail a check.", "Another cut of this face gives 1.36 J/m²."]}, "run_times": {"this_property": ["The learned potential PET-OMat, first guess at the structure, which DFT may not use (12 atoms): 8 s on 4 vCPUs (AMD EPYC).", "The learned potential PET-OMat, screening and relaxations of candidate slabs, 3 runs (at most 112 atoms): from 30 s (1 face) to 2.8 min (13 faces) on 16 vCPUs, summing to 4.3 min.", "r²SCAN relaxation in a fixed cell, 6 runs (cell with vacuum): from 29 s (24 atoms, 30 k-points, 6 steps) to 77 s (24 atoms, 30 k-points, 7 steps) on 16 vCPUs, summing to 4.4 min.", "r²SCAN single point, 9 runs: from 19 s (24 atoms, 63 k-points, cell with vacuum) to 85 s (24 atoms, 420 k-points) on 16 vCPUs, summing to 7.6 min.", "r²SCAN single point (36 atoms, 49 k-points, cell with vacuum): 2.4 min on 16 vCPUs (Intel Xeon).", "Together these used 5.0 vCPU-hours.", "These runs were for 6 cuts of its faces together."]}}